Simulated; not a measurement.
{"material": "amorphous Si₇₅H₁₆B₉ at 2.284 g/cm³", "family": "covalent amorphous films", "design": {"base": "Si", "second": "H", "second_percent": 16, "third": "B", "third_percent": 9, "fourth": null, "fourth_percent": 0, "packing": 101}, "nominal_atomic_percent": {"B": 9.0, "H": 16.0, "Si": 75.0}, "method": "One cell of this glass, which learned potentials quenched from the melt and DFT then relaxed. One cell's values scatter about the glass's. Springs hindered gas molecules from forming while it was hot, and where there is Si they also hinder any O from bonding to C or H. The density is an input. So fast a quench leaves far more dangling bonds than a real film has, and the composition may really crystallise or unmix. VASP then calculated the cells in r²SCAN+rVV10 at one k-point, without spin. A cell counts as relaxed if no force is over 0.15 eV/Å. A learned potential proposes how the ions follow a strain or a field, and directions in which it slides are pinned. That can leave one cell's modulus a fifth too high. The moduli are Voigt's averages, an upper bound. Neighbours are counted within 0.4 Å of the sum of their covalent radii but not across four-membered rings, and their means are over the atoms other than hydrogen. The mean bond length averages each kind of bond's median, and leaves out bonds to hydrogen. The formation energy is from the elements' crystals and molecules, whose runs had their own cutoff and k-meshes, with no correction. The electrons' responses are plain r²SCAN's. The spectrum is of independent electrons on a finer mesh, with the empty bands raised by HSE06's shift. The index is at 633 nm, from ε∞ in a finite field, with that spectrum's dispersion. A defect's absorption can pull a cell's index below √ε∞.", "check_against_measurements": {"summary": "Against measurements on deposited films, at their measured densities, this method's mean error, and its root-mean-square error in a change, were: Young's modulus 15% high and 31% (9 cases, and 4 with no value); index 31% high and 76% (10 cases, and 7 with no value); dielectric constant κ 4% low and 23% (13 cases, and 1 with no value). Over amorphous materials of all sorts, they were 1% high and 2% for 50 bond lengths, and 1% high and 13% for 53 coordination numbers. The index did no better than predicting no change. No formation energy or thermal conductivity was compared.", "properties": {"Young's modulus": {"bar": "missed, with an error in a change of 31%, against a bar of 22% and 143% for predicting no change", "least_change_taken_as_resolved": "37%"}, "dielectric constant κ": {"bar": "missed, with an error in a change of 23%, against a bar of 15% and 40% for predicting no change", "least_change_taken_as_resolved": "27%"}, "mean bond length": {"bar": "missed, with an error in a change of 2.7% among films, against a bar of 2% and 22% for predicting no change", "least_change_taken_as_resolved": "4%"}, "mean coordination number": {"bar": "missed, with an error in a change of 13% (15% among films), against a bar of 10% and 69% for predicting no change", "least_change_taken_as_resolved": "17%"}}, "failed": {"refractive index": "an error in a change of 76%, against a bar of 3.5% and 18% for predicting no change"}}, "atoms_in_the_cell": {"B": 10, "H": 18, "Si": 84}, "density_g_per_cm3": 2.284, "youngs_modulus_gpa": 119.016, "mean_coordination": 4.064, "mean_bond_length_angstrom": 2.293, "formation_energy_ev_per_atom": 0.248, "pressure_gpa": 1.811, "bulk_modulus_gpa": 80.056, "shear_modulus_gpa": 47.522, "hse06_gap_between_levels_at_gamma_ev": 0.627, "failures": ["It gave no response to a field. The electrons didn't reach self-consistency."], "structure_from_the_learned_potential": {"cubic_cell_side_angstrom": 12.18, "positions_angstrom": {"B": [[9.284, 6.978, 5.159], [1.893, 5.591, 6.404], [7.104, 3.342, 0.724], [2.513, 5.856, 7.972], [11.627, 9.234, 1.671], [6.273, 4.873, 0.757], [8.431, 8.029, 1.77], [5.009, 7.988, 1.918], [7.136, 4.276, 2.168], [2.093, 7.231, 2.817]], "H": [[5.455, 7.782, 0.812], [6.451, 2.34, 0.754], [8.639, 0.482, 11.817], [1.765, 7.965, 1.883], [7.488, 7.364, 2.284], [1.151, 6.748, 3.397], [9.407, 10.679, 3.896], [11.026, 9.645, 10.493], [1.895, 6.519, 5.648], [9.098, 8.557, 2.611], [8.683, 6.781, 4.146], [4.16, 8.937, 1.94], [2.646, 8.299, 5.354], [6.785, 5.934, 0.565], [10.482, 6.884, 5.054], [11.429, 8.94, 3.02], [7.911, 5.12, 2.492], [0.528, 9.761, 1.615]], "Si": [[9.345, 2.476, 9.717], [8.307, 9.163, 0.037], [9.475, 10.987, 8.616], [1.484, 3.093, 9.575], [5.549, 5.39, 9.688], [4.726, 12.042, 2.719], [7.055, 2.067, 9.463], [9.018, 8.7, 8.43], [6.656, 5.356, 7.57], [4.314, 4.974, 0.779], [3.678, 2.773, 0.923], [2.944, 6.285, 11.609], [0.074, 4.332, 10.923], [8.984, 2.875, 1.426], [0.721, 11.585, 10.14], [11.014, 1.466, 4.239], [2.443, 2.474, 3.959], [2.978, 4.134, 5.514], [3.247, 0.76, 7.907], [10.436, 4.558, 2.193], [7.866, 7.841, 10.288], [7.422, 2.245, 5.201], [8.964, 11.447, 2.679], [6.342, 3.03, 7.361], [3.238, 11.605, 0.968], [7.381, 11.967, 8.296], [4.043, 2.809, 7.162], [9.782, 1.448, 11.783], [11.877, 8.408, 10.451], [4.717, 5.28, 4.477], [10.215, 2.161, 7.616], [2.256, 8.863, 4.033], [0.099, 9.694, 4.351], [10.553, 0.333, 6.276], [5.34, 6.723, 6.168], [5.769, 10.501, 9.261], [10.263, 4.633, 9.815], [3.987, 1.004, 11.631], [8.569, 8.581, 6.124], [9.257, 3.519, 5.954], [9.592, 6.492, 1.051], [4.458, 9.684, 0.448], [5.978, 0.217, 10.724], [5.465, 7.917, 9.631], [8.886, 10.922, 6.232], [10.764, 5.618, 7.78], [3.555, 4.345, 8.868], [3.609, 8.406, 10.987], [8.9, 1.466, 3.301], [11.057, 3.822, 4.454], [1.177, 0.668, 6.916], [8.775, 5.675, 6.628], [6.747, 10.932, 2.389], [10.194, 10.404, 0.91], [0.172, 11.884, 3.511], [11.176, 7.824, 8.283], [1.54, 2.474, 1.777], [3.91, 6.411, 2.598], [0.192, 9.312, 6.824], [5.265, 10.592, 5.73], [6.962, 0.029, 5.962], [0.311, 2.729, 7.551], [2.388, 9.256, 7.765], [7.049, 4.211, 11.059], [8.748, 5.812, 11.107], [6.42, 8.594, 5.292], [11.51, 12.018, 11.984], [6.566, 8.664, 2.934], [6.56, 10.707, 0.102], [3.804, 7.383, 7.797], [11.85, 11.307, 7.964], [0.159, 4.67, 6.29], [4.548, 2.138, 2.993], [1.289, 6.393, 1.053], [1.66, 5.699, 9.777], [1.951, 0.348, 4.789], [1.004, 0.208, 1.407], [3.521, 10.879, 4.269], [0.284, 4.28, 1.09], [4.106, 10.828, 7.696], [11.571, 7.614, 0.493], [1.749, 9.444, 10.017], [6.166, 3.58, 3.747], [2.377, 1.034, 10.017]]}}, "structure_relaxed_by_dft": {"cubic_cell_side_angstrom": 12.18, "positions_angstrom": {"B": [[9.313, 7.002, 5.131], [1.931, 5.64, 6.349], [7.1, 3.323, 0.767], [2.554, 5.85, 7.952], [11.625, 9.238, 1.71], [6.267, 4.853, 0.749], [8.378, 8.024, 1.782], [5.026, 7.989, 1.845], [7.166, 4.292, 2.193], [2.098, 7.235, 2.83]], "H": [[5.419, 7.713, 0.73], [6.488, 2.286, 0.759], [8.595, 0.48, 11.873], [1.756, 8.054, 1.965], [7.523, 7.224, 2.228], [1.15, 6.765, 3.427], [9.36, 10.599, 3.92], [10.995, 9.645, 10.529], [1.922, 6.595, 5.616], [9.083, 8.485, 2.65], [8.693, 6.807, 4.119], [4.087, 8.856, 1.888], [2.757, 8.301, 5.351], [6.794, 5.916, 0.529], [10.524, 6.913, 5.038], [11.43, 8.914, 3.071], [7.87, 5.2, 2.519], [0.535, 9.756, 1.688]], "Si": [[9.339, 2.459, 9.755], [8.291, 9.17, 0.052], [9.472, 10.9, 8.629], [1.489, 3.077, 9.638], [5.549, 5.313, 9.59], [4.678, 12.06, 2.7], [7.014, 2.243, 9.63], [8.991, 8.616, 8.426], [6.695, 5.352, 7.506], [4.301, 4.955, 0.769], [3.668, 2.754, 0.876], [2.963, 6.282, 11.585], [0.107, 4.393, 10.927], [9.011, 2.884, 1.486], [0.727, 11.532, 10.151], [11.067, 1.474, 4.261], [2.421, 2.482, 3.936], [2.978, 4.174, 5.449], [3.151, 0.748, 7.877], [10.473, 4.577, 2.23], [7.861, 7.821, 10.321], [7.46, 2.244, 5.164], [8.936, 11.405, 2.717], [6.271, 3.035, 7.451], [3.231, 11.58, 0.943], [7.421, 11.846, 8.263], [3.964, 2.813, 7.129], [9.75, 1.44, 11.834], [11.855, 8.407, 10.489], [4.754, 5.275, 4.439], [10.233, 2.205, 7.669], [2.304, 8.859, 4.047], [0.137, 9.703, 4.374], [10.531, 0.396, 6.285], [5.367, 6.737, 6.123], [5.739, 10.497, 9.243], [10.279, 4.62, 9.845], [3.988, 0.975, 11.589], [8.583, 8.598, 6.103], [9.27, 3.506, 5.961], [9.586, 6.499, 1.084], [4.467, 9.673, 0.439], [5.997, 0.237, 10.687], [5.495, 8.024, 9.555], [8.887, 10.937, 6.218], [10.761, 5.587, 7.799], [3.496, 4.276, 8.891], [3.644, 8.395, 10.955], [8.947, 1.425, 3.332], [11.1, 3.831, 4.484], [1.068, 0.734, 6.869], [8.808, 5.684, 6.585], [6.709, 10.991, 2.377], [10.174, 10.403, 0.94], [0.172, 11.892, 3.478], [11.169, 7.78, 8.334], [1.533, 2.476, 1.744], [3.926, 6.417, 2.563], [0.176, 9.287, 6.862], [5.259, 10.597, 5.726], [6.942, 0.074, 5.99], [0.306, 2.803, 7.59], [2.396, 9.218, 7.75], [7.037, 4.252, 11.095], [8.775, 5.807, 11.122], [6.445, 8.619, 5.227], [11.489, 12.014, 11.99], [6.59, 8.691, 2.846], [6.569, 10.751, 0.088], [3.841, 7.376, 7.776], [11.802, 11.28, 8.024], [0.191, 4.724, 6.303], [4.521, 2.145, 2.968], [1.335, 6.42, 1.062], [1.655, 5.765, 9.735], [1.933, 0.361, 4.787], [1.017, 0.209, 1.38], [3.512, 10.891, 4.275], [0.311, 4.318, 1.096], [4.074, 10.846, 7.679], [11.581, 7.6, 0.525], [1.753, 9.403, 10.012], [6.174, 3.538, 3.735], [2.332, 0.997, 10.019]]}}, "run_times": ["melt and quenches on learned NEPs in LAMMPS, and an anneal on PET-MAD-S 1.6, 6 runs (112 atoms): 2,799 to 5,933 s each on 4 vCPUs (AMD EPYC, Intel Xeon).", "r²SCAN+rVV10 relaxation in VASP, 6 runs (112 atoms): 277 to 946 s each on 16 vCPUs (AMD EPYC, Intel Xeon).", "r²SCAN response to a field in VASP, with no result, 3 runs: 72 to 3,354 s each on 16 vCPUs (AMD EPYC, Intel Xeon).", "r²SCAN+rVV10 elastic constants in VASP, 6 runs (112 atoms): 661 to 1,033 s each on 16 vCPUs (AMD EPYC, Intel Xeon).", "HSE06 levels in VASP, 4 runs (112 atoms): 66 to 121 s each on 16 vCPUs (AMD EPYC).", "r²SCAN optical spectrum in VASP, 4 runs (112 atoms): 276 to 544 s each on 16 vCPUs (AMD EPYC, Intel Xeon).", "r²SCAN response to a field in VASP (112 atoms): 1,642 s on 16 vCPUs (AMD EPYC).", "r²SCAN+rVV10 force constants in VASP (112 atoms): 434 s on 16 vCPUs (AMD EPYC)."]}